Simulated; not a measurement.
{"formula": "Ag25Bi3O18", "space_group": "P-3", "property": "electric field gradients and quadrupole couplings", "method": {"name": "r²SCAN", "program": "dft", "known_error": "In our tests on 74 crystals, 83 quadrupole couplings of various elements lay typically 10% from the measured ones, and within 25% four times in five, though small ones can be far off."}, "notes": ["The gradients are for atoms at rest. Vzz is the tensor's principal value of largest size. A coupling is the size of eQVzz/h, for the isotope's tabulated quadrupole moment Q (Stone, IAEA, INDC(NDS)-0833, 2021, and for Bi arXiv:2503.19488). A site's number counts its element's sites in the structure's order. The gradients are calculated with harder PAW data than usual, which can change the gradients at elements other than Bi by about a tenth.", "Spin–orbit coupling is left out, which can move the gradients at and beside Bi. In our tests it moved some heavy elements' by next to nothing, and Bi's in Bi₂Se₃ by over half.", "The remaining notes are on the crystal's structure and ground state.", "r²SCAN puts Cu's and Ag's filled d levels too high, so such a compound's gap is typically 0.8 to 1.5 eV too narrow, and can close."], "caution": "Some of these results are doubtful; see the notes after them.", "values": {"sites": {"Ag1": {"Vzz_1e21_V_per_m2": -4.37, "asymmetry": 0.0}, "Ag2": {"Vzz_1e21_V_per_m2": -21.5, "asymmetry": 0.1}, "Ag3": {"Vzz_1e21_V_per_m2": -19.4, "asymmetry": 0.16}, "Ag4": {"Vzz_1e21_V_per_m2": -18.1, "asymmetry": 0.07}, "Ag5": {"Vzz_1e21_V_per_m2": -17.4, "asymmetry": 0.06}, "Ag6": {"Vzz_1e21_V_per_m2": -20.0, "asymmetry": 0.06}, "Bi1": {"Vzz_1e21_V_per_m2": -4.02, "asymmetry": 0.0, "Vzz_axis": "along c", "isotope": "209Bi", "quadrupole_coupling_size_MHz": 41.1, "highest_NQR_line_MHz": 6.85}, "Bi2": {"Vzz_1e21_V_per_m2": -11.1, "asymmetry": 0.0, "Vzz_axis": "along c", "isotope": "209Bi", "quadrupole_coupling_size_MHz": 113, "highest_NQR_line_MHz": 18.8}, "O1": {"Vzz_1e21_V_per_m2": -8.6, "asymmetry": 0.68, "isotope": "17O", "quadrupole_coupling_size_MHz": 5.32, "highest_NQR_line_MHz": 1.48}, "O2": {"Vzz_1e21_V_per_m2": 3.11, "asymmetry": 0.06, "isotope": "17O", "quadrupole_coupling_size_MHz": 1.93, "highest_NQR_line_MHz": 0.578}, "O3": {"Vzz_1e21_V_per_m2": -4.42, "asymmetry": 0.87, "isotope": "17O", "quadrupole_coupling_size_MHz": 2.73, "highest_NQR_line_MHz": 0.738}}}, "structure": {"cell": {"a": 11.59, "c": 6.276}, "sites": [["Ag", "1a", 0, 0, 0], ["Ag", "3e", 0.5, 0, 0], ["Ag", "3f", 0.5, 0, 0.5], ["Ag", "6g", 0.0186, 0.2676, 0.1551], ["Ag", "6g", 0.0501, 0.7439, 0.3382], ["Ag", "6g", 0.234, 0.4831, 0.7465], ["Bi", "1b", 0, 0, 0.5], ["Bi", "2d", "1/3", "2/3", 0.2315], ["O", "6g", 0.0756, 0.1715, 0.7032], ["O", "6g", 0.1564, 0.4646, 0.0556], ["O", "6g", 0.1835, 0.6742, 0.4451]], "relaxed_in": "r²SCAN", "starting_structure": "a measured one from the Crystallography Open Database"}, "ground_state": {"method": "r²SCAN", "program": "dft", "energy_above_hull_meV_per_atom": 0, "magnetic_order": "none"}, "notes_on_the_results": {"notes": ["By Löwdin's projections, Bi1's p orbital along the axis of Vzz holds 0.59 electrons, and the two across it 0.58 each on average; Bi2's p orbital along the axis of Vzz holds 0.59 electrons, and the two across it 0.54 each on average. These counts move charge from anions to cations, so they compare only between sites with like neighbours, and to about 0.03 electron. In our tests an imbalance of under 0.2 electron followed the gradient poorly.", "Where the asymmetry is near 1, Vzz's sign and axis say little.", "The remaining notes are on the crystal's structure and ground state.", "The ground state's band edges weren't searched for again with spin–orbit coupling, so its gap with that may be too wide."]}, "run_times": {"this_property": ["r²SCAN single point with electric field gradients (46 atoms, 72 k-points, 800 eV cutoff): 54 s on 16 vCPUs (AMD EPYC).", "r²SCAN single point (46 atoms, 72 k-points): 48 s on 16 vCPUs (AMD EPYC).", "Together these used 27 vCPU-minutes."]}}